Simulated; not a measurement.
{"formula": "MnC4H4O4·4H2O", "space_group": "P-1", "property": "magnetic ordering temperature, exchange couplings and magnons", "method": {"name": "r²SCAN+U+rVV10 (U = 1.7 eV on Mn) fit to collinear orders' energies, with a classical Monte Carlo", "program": "The DFT code and UppASD 6.0.2", "known_error": "On oxides and fluorides with a U it was mostly too low, and came within a quarter of the measured ordering temperature for 7 of 9 in our first test but only 1 of 11 in a second, where it gave 0.1 to 2 times the measured one, and it was far too high for a ferromagnetic iodide."}, "notes": ["These values belong to the calculated collinear order, which may well not be the real one, and another order would have others.", "The couplings are from the energies of collinear orders, with the relaxed crystal held. 14 runs were made, in cells of up to 50 atoms. The k-meshes have 24 to 36 points.", "The model leaves out anisotropy, which can hold a collinear order against a small gain.", "The Curie–Weiss temperature is much rougher than an ordering temperature, and can have the wrong sign where couplings compete.", "A coupling's neighbours are the number of such pairs that an atom of its first site has, on average.", "With the same couplings, quantum spins S would have mean-field and Curie–Weiss temperatures (S + 1)/S times as large as these classical ones.", "With a U the couplings and magnons may still be too strong. Classical spins order too low, which can hide that in the temperature.", "The remaining notes are on the crystal's structure and ground state.", "In our tests on oxides of divalent Mn or Ni, the gap in r²SCAN with a U was mostly too narrow, by up to 1.8 eV.", "r²SCAN+U+rVV10 can choose the wrong magnetic order, or give one to a crystal that really has none."], "caution": "The crystal's structure or ground state is in some doubt; see the notes after the results.", "values": {"curie_temperature_K": null, "mean_field_temperature_K": null, "curie_weiss_temperature_K": 0.57, "model_keeps_the_order": false, "magnon_bandwidth_meV": null, "mean_spins_with_what_they_induce_μB": {"Mn": 5.0}, "chief_couplings": [{"pair": "Mn–Mn", "distance_Å": 5.21, "neighbours": 2, "J_meV": 0.03}, {"pair": "Mn–Mn", "distance_Å": 5.3, "neighbours": 2, "J_meV": 0.05}, {"pair": "Mn–Mn", "distance_Å": 6.66, "neighbours": 2, "J_meV": 0.0}, {"pair": "Mn–Mn", "distance_Å": 8.96, "neighbours": 2, "J_meV": -0.01}]}, "structure": {"cell": {"a": 5.212, "b": 5.298, "c": 7.781, "alpha": 84.19, "beta": 76.22, "gamma": 78.66}, "sites": [["Mn", "1a", 0, 0, 0], ["H", "2i", 0.1312, 0.3205, 0.3484], ["H", "2i", 0.1525, 0.4389, 0.6504], ["H", "2i", 0.2019, 0.4496, 0.058], ["H", "2i", 0.2725, 0.8396, 0.6414], ["H", "2i", 0.4299, 0.259, 0.9465], ["H", "2i", 0.442, 0.9974, 0.7102], ["C", "2i", 0.0309, 0.5083, 0.4002], ["C", "2i", 0.2109, 0.6978, 0.3154], ["O", "2i", 0.2351, 0.2872, -0.0006], ["O", "2i", 0.2515, 0.7276, 0.1452], ["O", "2i", 0.3006, 0.8919, 0.7518], ["O", "2i", 0.3162, 0.8138, 0.4039]], "relaxed_in": "r²SCAN+U+rVV10 (U = 1.7 eV on Mn)", "starting_structure": "a measured one from the Crystallography Open Database"}, "ground_state": {"method": "r²SCAN+U+rVV10", "program": "dft", "energy_above_hull_meV_per_atom": 51, "magnetic_order": "ferromagnetic", "kind_of_order_is_decided_in_this_method": false}, "notes_on_the_results": {"notes": ["They are fitted to E = −Σ J e·e over pairs of unit vectors, so a positive J favours parallel spins. There are 6 couplings, out to 9.0 Å, which take in those of longer bonds. Of the couplings, 2 are too small to tell from none, and taken as none. The fit has no separate term for one bond within that reach. The fit misses the energies by 0.00 meV per spin, where those energies span 0.17 meV per spin.", "All of one atom's couplings add up to: Mn +0.15 meV.", "Cooled in UppASD, the model ends in another collinear order, 0.01 meV per spin below this order. That gain is 12.2% of the cooled state's energy. In that state the Mn–Mn pairs at 8.96 Å that are parallel in this order have a mean cosine of −1.00.", "In a classical Monte Carlo (UppASD) the cooled state orders at 0.39 K, against 0.65 K in mean field. Since that state isn't the collinear order that was calculated, neither of its temperatures is given as a value.", "The remaining notes are on the crystal's structure and ground state.", "Its volume ends 5% smaller than in the measured structure from which it began. The calculation leaves out thermal and zero-point expansion.", "The magnetic order is undecided, since the lowest states are too close to rank with confidence."]}, "run_times": {"this_property": ["r²SCAN+U+rVV10 single point, 14 runs (50 atoms, spin-polarised): from 11 s (24 k-points) to 16 s (36 k-points) on 16 vCPUs (AMD EPYC), summing to 3.1 min.", "UppASD, classical Heisenberg Monte Carlo temperature scan with the model's ground state (1 spin and 4 couplings per cell, supercells of some thousands of spins): 33 s on 16 vCPUs (AMD EPYC).", "Together these used 58 vCPU-minutes."]}}